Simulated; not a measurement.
{"material": "amorphous SiO₂/largely crystalline HfO₂ with an oxide layer of 75% Nd and 25% Sr", "family": "dipole layers between amorphous silica and largely crystalline hafnia", "design": {"dopant": "Nd", "codopant": "Sr", "share": 25}, "added_cations_1e14_per_cm2": {"Nd": 5.44, "Sr": 1.81}, "method": "Learned potentials made this structure. NEP89 quenched the two films, and PET-MAD relaxed them, and then, with every mass set to 25 u, melted the middle of the stack at 5000 K, held it at 3200 K for 4.5 ps, cooled it to 1400 K in 9 ps and then to 100 K, and relaxed it. r²SCAN in our DFT code at 500 eV (PAW, Γ point, dipole correction) then relaxed it for up to 12 steps, towards 0.12 eV/Å. Atoms tagged 0 stayed where the potentials put them, and those tagged 2 moved as one body. The undoped stacks' and crystalline oxides' values were calculated beforehand in our DFT code, with the same PAW files. A threshold shift is the vacuum step of a blank, which is the same stack with a layer of HfO₂, less this stack's. The learned potential is poor for open 4f shells, so it melted La in place of Nd, and only the DFT relaxation tells the two apart. There Nd is trivalent, with its 4f electrons held in the core, so their levels are left out of the gap.", "check_against_measurements": "This method missed its check: for six elements, differences between mean shifts were 0.32 V off, where 0.25 was allowed and predicting no change gives 0.44. That supports a large change's direction, and not its size. The other quantities are unchecked. No measured shift was compared for Nd. Measured with Sr alone, in other stacks: the most negative of five caps of unknown dose (Kirsch et al., Applied Physics Letters, 2008), whose shifts were 0.25 to 0.6 V in size (Sivasubramani et al., VLSI Symposium 2007).", "limits": "There is no silicon channel, gate metal or fixed charge, and the layer was put at the interface by hand. The potentials have no explicit long-range electrostatics. PET-MAD's energies favour large dipoles more than r²SCAN's do, so it probably exaggerates differences between layers. The slab's free faces can set its gap. The melt's height is fixed by an assumed volume for each oxide, which the added thickness mostly repeats.", "note": "This is one small glass. Its step scatters from glass to glass by 0.6 to 1.2 V, depending on the layer, so only the mean of many is a prediction. A state's shares are as our DFT code divides it among the atoms, and another division would give other shares.", "caution": "Some of these results are doubtful; see the notes after them.", "zero_of_the_shifts": "The blank only adds HfO₂ to HfO₂, which should shift nothing, yet its vacuum step lies 0.26 ± 0.05 V from that of the stack with no layer, for an unknown cause. So the zero of these shifts is unsure by about that much, and those from the blank were mostly more negative than the measured ones.", "threshold_shift_of_all_cells_V": {"mean": -0.916, "standard_error": 0.079, "cells": 127, "mean_from_the_stack_with_no_layer": -0.652}, "r2SCAN": {"vacuum_step_hafnia_less_silica_eV": -1.167, "slab_gap_eV": 3.891, "highest_filled_state_shares": {"O": 0.93, "Si": 0.02, "Hf": 0.02, "Nd": 0.02, "Sr": 0.01}, "lowest_empty_state_shares": {"O": 0.53, "Si": 0.01, "Hf": 0.25, "Nd": 0.2, "Sr": 0.0}, "threshold_shift_V": -0.493, "largest_force_left_eV_per_angstrom": 0.112, "dopants": {"Nd": {"effective_coordination_number": 5.22, "oxygen_bond_angstrom": 2.395, "share_of_its_oxygens_on_Si": 0.54, "share_of_its_oxygens_on_Hf": 0.46}, "Sr": {"effective_coordination_number": 5.04, "oxygen_bond_angstrom": 2.494, "share_of_its_oxygens_on_Si": 0.75, "share_of_its_oxygens_on_Hf": 0.38}}, "Si_O_Si_bridges": 41, "oxygens_on_one_Si": 14, "O_O_bonds": 0}, "structure_from_the_learned_potentials": {"cell_angstrom": [10.5, 10.5, 29.0], "elements": "O O O O O O Si O O O O Si O Si O O O O O O Si Si O O O Si O O Si Si O O Si O O O Si Si O O O Si O Si O Si O O O O O Si Si Si O O Si Si O Si O Si O Si O O O Si O O O Si O Hf Hf O O Hf O Hf Hf O O Hf O O Hf O O O O O Hf Hf Hf O O O O O O Hf O Hf O O O Hf O Hf O Hf Hf Hf O O Hf O O O O O O Hf O O O O O O O O Hf O O O Hf Hf O O Hf Hf O O O O O Nd O O Nd O Sr Nd O O O Nd Nd O Sr O Nd", "tags": "0111001010010010101010111001010000101100101101000110011100100100110111011222112211222222211111112221222212221112211111212111122211211221212221111111111111111111111", "positions_angstrom": [[5.513, 0.102, 5.352], [9.691, 0.438, 9.514], [3.102, 3.597, 13.882], [3.885, 8.939, 9.943], [1.048, 9.253, 6.116], [4.401, 6.578, 8.24], [4.358, 3.672, 9.488], [0.268, 1.223, 5.311], [7.044, 1.792, 12.004], [9.171, 1.807, 7.297], [7.974, 6.078, 5.183], [4.025, 0.304, 13.24], [6.774, 4.021, 6.161], [9.333, 6.546, 7.925], [9.285, 8.651, 10.902], [2.059, 8.61, 8.429], [0.495, 6.773, 11.853], [5.366, 3.629, 8.243], [9.474, 6.473, 9.535], [2.837, 3.448, 8.803], [4.876, 7.836, 9.203], [8.251, 4.642, 5.962], [8.205, 4.122, 13.477], [8.428, 6.328, 11.957], [3.503, 9.32, 13.541], [6.03, 10.327, 8.366], [4.247, 4.987, 6.198], [6.398, 0.352, 9.829], [10.263, 1.562, 8.45], [2.452, 9.638, 9.644], [8.074, 7.434, 7.37], [4.642, 2.486, 5.944], [9.298, 1.867, 5.677], [9.106, 3.44, 5.24], [1.242, 9.409, 10.705], [2.879, 0.58, 5.851], [5.871, 1.319, 11.06], [2.112, 2.723, 12.924], [4.71, 0.629, 7.826], [7.489, 8.835, 5.256], [0.656, 3.258, 13.273], [4.408, 0.924, 6.236], [4.16, 4.973, 10.412], [8.594, 9.41, 14.988], [7.22, 0.104, 7.313], [4.958, 5.932, 11.448], [5.75, 8.758, 8.129], [9.016, 5.047, 7.351], [2.831, 7.26, 6.295], [2.565, 0.794, 9.692], [9.228, 0.402, 14.724], [1.318, 0.357, 6.232], [1.547, 7.996, 7.022], [2.068, 2.363, 9.778], [4.011, 6.452, 12.656], [2.266, 2.866, 11.298], [7.268, 7.373, 5.936], [4.265, 6.544, 6.618], [4.781, 0.394, 11.848], [5.257, 3.793, 6.63], [1.049, 0.831, 7.768], [7.48, 5.444, 12.961], [5.643, 7.14, 5.976], [7.098, 10.354, 5.701], [4.93, 2.498, 10.432], [9.516, 8.266, 14.294], [0.276, 7.023, 7.305], [10.177, 9.997, 10.779], [5.563, 7.146, 10.498], [0.45, 2.655, 9.433], [8.124, 0.929, 5.039], [9.59, 7.043, 11.09], [2.07, 2.065, 20.236], [0.393, 1.902, 23.53], [0.393, 7.157, 23.528], [5.646, 3.056, 23.952], [7.349, 9.944, 18.406], [7.429, 0.803, 19.883], [9.147, 8.307, 23.953], [9.144, 9.742, 22.425], [0.424, 0.848, 19.861], [1.46, 0.136, 15.784], [2.138, 8.305, 23.955], [7.393, 7.159, 23.534], [7.393, 0.653, 21.944], [3.892, 0.653, 21.942], [2.143, 4.492, 22.432], [5.644, 8.307, 23.961], [9.144, 5.865, 23.902], [5.651, 4.757, 20.257], [3.628, 2.159, 18.197], [2.134, 10.071, 20.28], [5.672, 8.73, 18.373], [5.489, 3.523, 18.293], [10.181, 0.67, 16.626], [5.487, 3.003, 16.399], [7.397, 3.379, 22.137], [3.893, 5.904, 21.947], [0.396, 5.896, 21.949], [1.969, 7.437, 15.034], [0.395, 3.37, 22.139], [3.893, 7.155, 23.533], [5.64, 0.615, 23.899], [2.142, 9.74, 22.423], [7.021, 9.192, 14.916], [0.393, 8.62, 22.13], [2.146, 5.863, 23.903], [5.645, 4.496, 22.427], [0.006, 7.325, 17.994], [3.813, 0.676, 19.773], [7.333, 4.472, 18.264], [5.643, 9.744, 22.429], [9.147, 4.494, 22.431], [7.436, 5.965, 19.758], [2.291, 7.151, 19.338], [9.137, 4.766, 20.128], [2.13, 3.444, 18.84], [7.526, 7.329, 18.084], [2.141, 3.052, 23.96], [0.224, 10.061, 18.294], [3.894, 3.378, 22.142], [3.981, 9.904, 18.222], [2.166, 4.799, 20.382], [3.875, 6.056, 19.886], [3.789, 4.725, 18.323], [9.142, 0.612, 23.897], [3.894, 8.627, 22.144], [0.393, 0.646, 21.945], [5.853, 1.968, 19.484], [8.707, 2.013, 16.897], [7.392, 5.906, 21.949], [0.564, 4.663, 18.417], [9.09, 8.684, 18.657], [9.144, 3.055, 23.957], [5.641, 5.865, 23.901], [6.185, 5.077, 12.037], [7.394, 1.909, 23.526], [0.381, 6.186, 19.725], [7.392, 8.627, 22.142], [2.142, 0.61, 23.895], [3.892, 1.905, 23.528], [9.284, 3.558, 18.086], [5.574, 10.013, 20.299], [9.172, 9.984, 20.325], [9.132, 9.283, 16.577], [0.669, 2.136, 17.969], [9.109, 7.27, 20.131], [8.643, 6.497, 15.961], [4.722, 7.855, 16.821], [5.495, 7.263, 19.709], [3.492, 2.052, 15.781], [4.897, 0.908, 14.462], [9.297, 2.648, 11.847], [2.144, 8.42, 17.26], [9.085, 1.96, 19.644], [2.553, 1.147, 13.261], [9.422, 4.613, 16.416], [1.837, 5.798, 13.445], [1.028, 9.49, 13.682], [6.963, 6.33, 14.242], [7.208, 2.186, 14.716], [10.218, 0.372, 12.107], [5.113, 7.854, 14.548]]}, "structure_after_r2SCAN": {"cell_angstrom": [10.5, 10.5, 29.0], "elements": "O O O O O O Si O O O O Si O Si O O O O O O Si Si O O O Si O O Si Si O O Si O O O Si Si O O O Si O Si O Si O O O O O Si Si Si O O Si Si O Si O Si O Si O O O Si O O O Si O Hf Hf O O Hf O Hf Hf O O Hf O O Hf O O O O O Hf Hf Hf O O O O O O Hf O Hf O O O Hf O Hf O Hf Hf Hf O O Hf O O O O O O Hf O O O O O O O O Hf O O O Hf Hf O O Hf Hf O O O O O Nd O O Nd O Sr Nd O O O Nd Nd O Sr O Nd", "tags": "0111001010010010101010111001010000101100101101000110011100100100110111011222112211222222211111112221222212221112211111212111122211211221212221111111111111111111111", "positions_angstrom": [[5.513, 0.102, 5.352], [9.656, 0.409, 9.444], [2.989, 3.578, 13.887], [3.873, 8.948, 9.934], [1.048, 9.253, 6.116], [4.401, 6.578, 8.24], [4.343, 3.683, 9.476], [0.268, 1.223, 5.311], [6.913, 1.758, 12.04], [9.171, 1.807, 7.297], [7.974, 6.078, 5.183], [3.841, 0.296, 13.157], [6.774, 4.021, 6.161], [9.333, 6.546, 7.925], [9.227, 8.654, 10.821], [2.059, 8.61, 8.429], [0.418, 6.836, 11.872], [5.366, 3.629, 8.243], [9.478, 6.456, 9.527], [2.837, 3.448, 8.803], [4.863, 7.847, 9.196], [8.251, 4.642, 5.962], [8.085, 4.15, 13.389], [8.337, 6.359, 11.891], [3.324, 9.294, 13.383], [6.03, 10.327, 8.366], [4.247, 4.987, 6.198], [6.365, 0.343, 9.84], [10.263, 1.562, 8.45], [2.437, 9.641, 9.641], [8.074, 7.434, 7.37], [4.642, 2.486, 5.944], [9.298, 1.867, 5.677], [9.106, 3.44, 5.24], [1.204, 9.398, 10.678], [2.879, 0.58, 5.851], [5.78, 1.3, 11.05], [2.023, 2.761, 12.866], [4.71, 0.629, 7.826], [7.489, 8.835, 5.256], [0.592, 3.401, 13.149], [4.408, 0.924, 6.236], [4.093, 4.992, 10.376], [8.319, 9.682, 14.603], [7.22, 0.104, 7.313], [4.877, 5.943, 11.416], [5.75, 8.758, 8.129], [9.016, 5.047, 7.351], [2.831, 7.26, 6.295], [2.544, 0.795, 9.697], [8.895, 0.704, 14.406], [1.318, 0.357, 6.232], [1.547, 7.996, 7.022], [2.059, 2.368, 9.767], [3.912, 6.468, 12.614], [2.284, 2.899, 11.27], [7.268, 7.373, 5.936], [4.265, 6.544, 6.618], [4.628, 0.413, 11.786], [5.257, 3.793, 6.63], [1.049, 0.831, 7.768], [7.389, 5.482, 12.898], [5.643, 7.14, 5.976], [7.098, 10.354, 5.701], [4.908, 2.517, 10.417], [9.296, 8.528, 14.008], [0.276, 7.023, 7.305], [10.131, 9.985, 10.705], [5.523, 7.157, 10.506], [0.44, 2.647, 9.438], [8.124, 0.929, 5.039], [9.53, 7.058, 11.066], [1.626, 2.367, 19.918], [-0.036, 2.2, 23.181], [-0.036, 7.455, 23.179], [5.217, 3.353, 23.603], [6.936, 10.225, 18.06], [7.044, 1.098, 19.537], [8.718, 8.604, 23.604], [8.715, 10.04, 22.076], [0.012, 1.139, 19.519], [1.162, 0.141, 15.549], [1.709, 8.602, 23.606], [6.964, 7.456, 23.184], [6.964, 0.95, 21.595], [3.463, 0.95, 21.593], [1.714, 4.789, 22.083], [5.214, 8.604, 23.612], [8.714, 6.162, 23.553], [5.22, 5.053, 19.92], [3.249, 2.442, 17.959], [1.725, 10.351, 19.929], [5.265, 9.022, 18.033], [5.075, 3.793, 18.004], [9.859, 0.915, 16.284], [5.131, 3.14, 16.178], [6.968, 3.677, 21.788], [3.464, 6.202, 21.598], [-0.033, 6.193, 21.6], [1.546, 7.473, 14.869], [-0.034, 3.667, 21.79], [3.464, 7.452, 23.184], [5.211, 0.912, 23.55], [1.713, 10.037, 22.074], [6.768, 9.362, 14.459], [-0.036, 8.917, 21.781], [1.717, 6.16, 23.554], [5.216, 4.793, 22.078], [-0.404, 7.591, 17.633], [3.396, 0.943, 19.445], [6.925, 4.722, 17.962], [5.214, 10.041, 22.08], [8.718, 4.791, 22.082], [7.024, 6.246, 19.401], [1.88, 7.436, 18.99], [8.713, 5.066, 19.812], [1.715, 3.728, 18.508], [7.146, 7.598, 17.697], [1.712, 3.349, 23.611], [-0.193, 10.322, 17.977], [3.464, 3.675, 21.793], [3.576, 10.234, 17.821], [1.753, 5.094, 20.037], [3.458, 6.336, 19.536], [3.369, 5.009, 17.976], [8.713, 0.91, 23.548], [3.465, 8.924, 21.795], [-0.036, 0.943, 21.596], [5.468, 2.26, 19.211], [8.33, 2.188, 16.655], [6.963, 6.203, 21.6], [0.131, 4.913, 18.123], [8.676, 8.98, 18.319], [8.714, 3.352, 23.608], [5.212, 6.162, 23.552], [6.085, 5.076, 12.009], [6.964, 2.206, 23.177], [-0.034, 6.462, 19.386], [6.963, 8.924, 21.793], [1.713, 0.908, 23.546], [3.463, 2.202, 23.179], [8.849, 3.828, 17.728], [5.141, 10.276, 19.937], [8.744, 10.263, 19.985], [8.742, 9.568, 16.228], [0.338, 2.373, 17.575], [8.694, 7.561, 19.777], [8.557, 6.89, 15.721], [4.317, 8.117, 16.501], [5.084, 7.541, 19.339], [3.228, 1.968, 15.673], [4.67, 0.837, 14.421], [9.165, 2.573, 11.929], [1.795, 8.656, 16.934], [8.708, 2.247, 19.344], [2.378, 1.156, 13.183], [9.042, 4.848, 16.1], [1.752, 5.786, 13.366], [0.919, 9.44, 13.491], [6.857, 6.434, 14.128], [6.836, 2.354, 14.56], [10.17, 0.362, 12.024], [5.0, 7.94, 14.337]]}, "notes_on_the_results": {"known_limit": "Where our DFT code holds a lanthanide's 4f shell in the core, it uses pslibrary's PAW files with an added f projector. That projector was set by agreement with VASP, so a repeat in VASP isn't wholly independent. "}, "run_times": ["melt and quench of 2 cells with the learned potential PET-MAD, 64 runs (163 atoms): 2,033 to 6,012 s each on 4 vCPUs (AMD EPYC, Intel Xeon).", "r²SCAN relaxation in our DFT code, 127 runs (163 atoms): 137 to 803 s each on 16 vCPUs (AMD EPYC, Intel Xeon).", "HSE06 single point in our DFT code, 4 runs (163 atoms): 498 to 912 s each on 16 vCPUs (AMD EPYC, Intel Xeon)."]}